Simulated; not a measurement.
{"formula": "FeSe2", "space_group": "Pa-3", "property": "point defect", "of": {"defect": "S on Se's site"}, "method": {"name": "HSE06 supercell at one k-point, with the atoms held where r²SCAN left them after a search in PBEsol, and corrected for its size", "program": "VASP 6.6.1, with our DFT code for the band gap and the permittivities, and pydefect 0.10.1 for the correction"}, "notes": ["Charges from +2 to −2 were calculated, in a supercell of 48 atoms whose images lie 10.0 Å apart. There, at one mean-value k-point, away from Γ, VASP relaxed 15 defect structures with PBEsol, and then, with r²SCAN, the best at each charge that the defect held. A relaxation stops, often at its first step in the second functional, once it is predicted to gain under 4 meV more in the first or 8 meV in the second, and that gain is counted. One that runs out of steps may have up to 50 meV left. The size correction (after Kumagai and Oba) uses a static permittivity of 21, from our DFT code's perturbation theory with r²SCAN. That functional gives this crystal a direct gap of only 0.47 eV, so the permittivity is a rough one, from a coarse k-mesh that avoids the points of high symmetry.", "An electron that might trap itself beside it wasn't sought. Only the nearest neighbours are listed, so longer bonds may be left out.", "The remaining notes are on the crystal's structure and ground state.", "A real form can lie above another if it is made at high pressure or temperature. DFT can also misrank two forms, as r²SCAN puts rutile above anatase, and hcp Co above bcc."], "caution": "Some of these results are doubtful; see the notes after them.", "values": {"host_band_gap_eV": 1.58}, "structure": {"cell": {"a": 5.771}, "sites": [["Fe", "4a", 0, 0, 0], ["Se", "8c", 0.3775, 0.3775, 0.3775]], "relaxed_in": "r²SCAN", "starting_structure": "a calculated one from the Materials Project"}, "ground_state": {"method": "r²SCAN", "program": "our DFT code", "energy_above_hull_meV_per_atom": 52, "magnetic_order": "none"}, "notes_on_the_results": {"notes": ["VASP then ran HSE06 on two of the defect's structures and on the perfect cell, with the atoms held. Those are the states that were stable in r²SCAN or might become so, and the hybrid hasn't tested any other charge. The valence-band top is the perfect cell's highest level, moved by r²SCAN's step from its k-point to the true top, and the gap of 1.6 eV is HSE06's by our DFT code.", "As the Fermi level rises through the gap, the defect's charge goes from +1 to 0. (+1/0) lies 1.24 eV above the valence-band top and 0.34 eV below the conduction-band bottom. No negative state was found to be stable in the gap.", "Counting from the valence-band top, the study from r²SCAN's energies, in the same gap, has (+1/0) at 1.21 eV.", "At a charge of 0, it has 3 Fe at 2.34 Å and 1 Se at 2.39 Å, where Se had 3 Fe at 2.40 Å and 1 Se at 2.45 Å. At a charge of +1, with one unpaired electron and 63% of the atoms' spin on one Fe, it has 3 Fe at 2.31 to 2.39 Å and 1 Se at 2.38 Å, where Se had 3 Fe at 2.40 Å and 1 Se at 2.45 Å.", "At a charge of 0, HSE06 leaves a force of 1.0 eV/Å, net of any in the perfect cell, on an atom, so that state might gain up to some tenths of an eV by relaxing.", "In the study in r²SCAN, the hole at a charge of +1 is centred on the host's Fe, and no opposite charge draws it to this S. So the perfect crystal may hold such a hole about as well, which wasn't tested in the same way, and the level (+1/0) may not be the defect's own. HSE06 may make the gap of a non-magnetic compound of Fe far too wide, as it does pyrite's by over 1 eV, so levels may lie nearer one edge or both than is given.", "The remaining notes are on the crystal's structure and ground state.", "Another structure of this formula, a measured one (COD 9017436) in space group Pnnm, lies 31 meV per atom below the crystal.", "In r²SCAN, a gap as narrow as this crystal's is often half the real one, or less."], "on_the_method": {"known_error": "This sort of defect wasn't checked systematically, but donors' levels deeper than 0.1 eV were 0.3 eV from measured ones on average, and anion vacancies' 0.5 eV."}}, "run_times": {"this_property": ["Our DFT code, r²SCAN single point (12 atoms, 54 k-points): 8 s on 4 vCPUs (Intel Xeon).", "Our DFT code, HSE06 single point with band energies (12 atoms, 5×5×5 k-mesh, bands at 1 k-point): 2.2 min on 16 vCPUs (Intel Xeon).", "Our DFT code, r²SCAN single point with band energies (12 atoms, 5×5×5 k-mesh, bands at 4 k-points): 4 s on 4 vCPUs (AMD EPYC).", "Our DFT code, r²SCAN DFPT permittivity and Born charges with their ground state (12 atoms, 54 k-points): 4.0 min on 4 vCPUs (AMD EPYC).", "Our DFT code, r²SCAN DFPT Γ-point phonons with their ground state (12 atoms, 54 k-points): 12 min on 16 vCPUs (Intel Xeon).", "pydefect, finite-size charge corrections, 15 runs: 2 to 3 s each on 4 vCPUs (AMD EPYC), summing to 31 s.", "Its runs, timed or not, include those on the perfect crystal, and the semilocal search for the defect's structures."]}}